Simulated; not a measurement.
{"formula": "SrBi2TiO6", "space_group": "R3", "property": "elastic stiffness", "method": {"name": "r²SCAN, from the stresses under strains of about 1% with the atoms relaxed, at 0 K", "program": "dft", "known_error": "In our tests of r²SCAN on semiconductors and insulators without moments, the bulk modulus was typically 6% from the measured one (167 crystals), and the shear modulus 4%, mostly too high (57)."}, "notes": ["The constants are the independent ones, in Voigt's notation, with x along a and y in the plane of a and b.", "The values leave out spin–orbit coupling.", "The remaining notes are on the crystal's structure and ground state.", "With spin–orbit coupling a gap in r²SCAN is usually too narrow, so it needn't be nearer the real one than the gap without."], "values": {"bulk_modulus_GPa": null, "shear_modulus_GPa": null, "young_modulus_GPa": null, "poisson_ratio": null, "elastically_stable": false, "elastic_constants_GPa": {"C11": 143, "C12": 138, "C13": 37.8, "C33": 78.4, "C44": 22.1, "C14": -6.3, "C15": -14.9}, "density_g_per_cm3": 7.23}, "structure": {"cell": {"a": 5.907, "c": 14.801}, "sites": [["Sr", "3a", 0, 0, 0], ["Bi", "3a", 0, 0, 0.2251], ["Bi", "3a", 0, 0, 0.7203], ["Ti", "3a", 0, 0, 0.5098], ["O", "9b", 0.0791, 0.6718, 0.2797], ["O", "9b", 0.0882, 0.3498, 0.1209]], "relaxed_in": "r²SCAN", "starting_structure": "a calculated one from the Alexandria database"}, "ground_state": {"method": "r²SCAN", "program": "dft", "energy_above_hull_meV_per_atom": 130, "magnetic_order": "none"}, "notes_on_the_results": {"notes": ["The crystal is mechanically unstable, and has no moduli: a strain in the proportions ε₄ = −0.5, ε₅ = 0.2, ε₆ = 1 lowers its energy.", "The remaining notes are on the crystal's structure and ground state.", "Without spin–orbit coupling, a wide gap in r²SCAN of an oxide of Bi is typically within about 10% of the measured edge of absorption."]}, "run_times": {"this_property": ["r²SCAN relaxation in a fixed cell for the elastic constants, 4 runs (10 atoms, 5×5×5 k-mesh): from 19 s to 23 s (both of those: 6 steps) on 16 vCPUs (AMD EPYC), summing to 85 s.", "r²SCAN relaxation in a fixed cell for the elastic constants (10 atoms, 5×5×5 k-mesh, 1 step): 11 s on 4 vCPUs (AMD EPYC).", "Together these used 23 vCPU-minutes."]}}